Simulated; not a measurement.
{"molecule": "SnCl(NH2)3", "what": "The cross section and rate for the ionisation of triamidochlorotin by electrons, with its polarisability, in the gas", "formula": "H6ClN3Sn", "ligands": {"NH2": "amido"}, "about": "Each species is calculated as one molecule in vacuum, in its lowest form found. Molecules are chosen to fill series, and some have never been made.", "series": ["The ions of MCl(NH2)3, in the gas", "The ions of Sn(NH2)3X, in the gas", "The ions of SnClX3, in the gas", "The ions of SnCl₄₋ₙ(NH2)ₙ, in the gas", "The ions of SnCl(NH2)ₙ, in the gas"], "method": {"structure": "The lowest form found of the neutral, a singlet, from starts that the learned potential OrbMol-v2 proposed. It was relaxed in ωB97X-D3(BJ), in PySCF.", "cross_section": "The binary-encounter-Bethe (BEB) model of Kim and Rudd (Phys. Rev. A 50, 3954), a formula with no fitted constant, on the binding and kinetic energies of Hartree–Fock orbitals from PySCF 2.15.1. Those are in def2-TZVP. The level with the largest share (97%) of the orbital that ωB97X-D3(BJ)'s ion lacks is moved to ωB97M-V's vertical ionisation energy, as is any that lies above that, and the others keep Hartree–Fock's energies, which are often too deep. The rates depend strongly on those levels, so they're rougher than the peak. It's the total over all the ions that a collision gives, but leaves out excitation followed by autoionisation. Orbitals of like energies are listed together. Atoms beyond Ne have that basis uncontracted, and SBKJC core potentials, after Huo and Kim (Chem. Phys. Lett. 319, 576). Ionisation from those cores is left out.", "on_G₀W₀'s_levels": "The same sum, on ωB97X-D3(BJ)'s orbitals in that basis, with their binding energies from PySCF's G₀W₀ (density-fitted, by analytic continuation), and with no level moved. Each estimates a band of the photoelectron spectrum, without spin–orbit coupling, though beyond about 20 eV a real band often breaks up into satellites. Levels that DFT puts deeper than 40 eV only keep DFT's energies, and are marked so. A level's make-up is Löwdin's, in the free atoms' orbitals.", "dipole_and_polarisability": "ωB97M-V without its VV10 term, in PySCF, with all electrons in x2c-TZVPPall and diffuse functions. The polarisability is the electronic part alone, from the dipole in small static fields."}, "checks_against_measurements": ["On 13 measured peak cross sections of main-group molecules (etchants, CO2 and halides of Si, Ga, Ge and Sn), BEB on Hartree–Fock's levels is off by a mean of 1.54 Å² (20.6%), and it misses the limits that were set beforehand (20% in values, 50% in their differences, and 85% of those with the right sign). Its mean signed error is -9.8%, and its largest is 3.71 Å². Its differences between related molecules are 38% off, and 10 of the 11 that are clearly not zero have the right sign. On those 13, BEB on G₀W₀'s levels is off by 22.7%, and misses the limits too. On 7 more (alcohols, oxides of nitrogen and C2H2), which are too few to judge, the two are off by 12.5% and 20.6%, or 16.1% and 19.5% with a rough value for SiMe4.", "The rates, and the cross sections away from the peak, aren't checked.", "On 240 measured photoelectron bands up to 20 eV, of 50 small closed-shell molecules with no metal (matched in order), G₀W₀ is off by a mean of 0.24 eV (1.6%) and at most 1.0 eV, which passes the limit of 3% that was set beforehand. On 58 measured first bands of closed shells, many with heavy atoms, G₀W₀ is off by a mean of 0.15 eV (1.3%) and at most 0.5 eV, which passes the limit of 3% that was set beforehand. Radicals' aren't checked.", "On 16 measured polarisabilities (of hydrides, halides, three metallocenes and OsO4), ωB97M-V is off by a mean of 0.31 Å³ (3.6%), which passes the limit of 6% that was set beforehand, as do its trends. It had no case like this one, so this counts as unchecked."], "vertical_ionisation_energy_eV": {"ωB97M-V": 9.99, "PBE0-D3(BJ)": 9.5, "r²SCAN-D4": 9.15, "B2GP-PLYP-D3(BJ)": 9.96, "CCSD(T)": 10.04}, "Hartree–Fock_orbitals_[binding_eV,kinetic_eV,electrons]": [[11.2, 38.7, 6, "moved to the ionisation energy"], [12.6, 24.9, 4], [14.1, 26.2, 2], [14.4, 36.3, 4], [17.6, 34.5, 6], [18.3, 25.4, 2], [28.9, 15.6, 2], [30.3, 49.2, 4], [31.0, 44.8, 2], [423.1, 601.9, 6]], "BEB_cross_section_Å²": {"10 eV": 0.00446, "12 eV": 0.726, "15 eV": 2.3, "20 eV": 5.44, "30 eV": 9.93, "50 eV": 13.6, "70 eV": 14.4, "100 eV": 14.0, "200 eV": 11.0, "500 eV": 6.42, "1000 eV": 3.88}, "its_peak": {"eV": 73, "Å²": 14.4}, "BEB_rate_coefficient_for_Maxwellian_electrons_m³_per_s": {"kT = 2 eV": {"value": 3.8e-16, "with_the_methods'_highest_and_lowest_ionisation_energies": [3.7e-16, 6.1e-16]}, "kT = 3 eV": {"value": 3.1e-15, "with_the_methods'_highest_and_lowest_ionisation_energies": [3e-15, 4.2e-15]}, "kT = 5 eV": {"value": 2e-14, "with_the_methods'_highest_and_lowest_ionisation_energies": [2e-14, 2.4e-14]}, "kT = 10 eV": {"value": 1e-13, "with_the_methods'_highest_and_lowest_ionisation_energies": [1e-13, 1.1e-13]}}, "on_G₀W₀'s_levels": {"G₀W₀_levels_[binding_eV,kinetic_eV,electrons,make-up]": [[10.3, 40.2, 6, "84% N 2p"], [11.7, 25.1, 4, "84% Cl 3p"], [13.2, 26.3, 2, "59% Cl 3p, 22% N 2p"], [13.5, 36.9, 4, "71% N 2p"], [16.6, 35.1, 6, "64% N 2p, 31% H 1s"], [17.1, 24.9, 2, "52% N 2p, 28% Sn 5s"], [24.4, 16.6, 2, "84% Cl 3s"], [26.4, 50.1, 4, "62% N 2s, 28% H 1s"], [26.9, 44.0, 2, "57% N 2s, 26% H 1s"], [391.8, 601.4, 6, "100% N 1s", "DFT's"]], "BEB_cross_section_Å²": {"12 eV": 0.629, "15 eV": 2.52, "20 eV": 6.0, "30 eV": 10.8, "50 eV": 14.7, "70 eV": 15.5, "100 eV": 14.9, "200 eV": 11.7, "500 eV": 6.81, "1000 eV": 4.1}, "its_peak": {"eV": 72, "Å²": 15.5}, "BEB_rate_coefficient_for_Maxwellian_electrons_m³_per_s": {"kT = 2 eV": 3.8e-16, "kT = 3 eV": 3.3e-15, "kT = 5 eV": 2.1e-14, "kT = 10 eV": 1.1e-13}, "agreement": "Its first level, at 10.19 eV, is 2% above ωB97M-V's vertical ionisation energy. Its peak is 7% above that on Hartree–Fock's levels, and its rate at kT = 3 eV is 5% above theirs."}, "in_ωB97M-V": {"dipole_moment_D": 0.48, "mean_polarisability_Å³": 11.8}, "atoms_in_ωB97X-D3(BJ)_Å": "Sn 0.000 0.000 0.000; Cl 0.384 -0.716 2.193; N -1.812 -0.608 -0.586; H -2.202 -1.356 -0.027; H -2.486 0.146 -0.636; N 0.097 1.996 -0.068; H 0.936 2.336 -0.519; H 0.000 2.452 0.829; N 1.390 -0.779 -1.207; H 1.034 -1.525 -1.791; H 2.224 -1.103 -0.736", "run_times": ["ωB97X-D3(BJ) relaxations of a neutral species, with its vibrations, and its single points in four functionals and with spin–orbit coupling, and its ions at that structure, its Hartree–Fock orbitals and its dipole in small fields, in PySCF (11 atoms): 495 s on 8 vCPUs (AMD EPYC).", "ωB97X-D3(BJ) single points of a neutral and its cation, with the neutral's Hartree–Fock orbitals and G0W0 levels, in PySCF (11 atoms): 117 s on 4 vCPUs (Intel Xeon)."]}